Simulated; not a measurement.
{"formula": "Sr3Pt3Si", "space_group": "C2/m", "property": "orbital make-up of the electronic states", "method": {"name": "r²SCAN, with Löwdin's projections of the states", "program": "our DFT code", "known_error": "In our tests on 61 crystals, our DFT code and VASP agreed within 0.05 eV on a centre and 1 point on a share nine times in ten, but another choice of orbitals often changes a share by 10 to 60% of itself, and typically moves a centre by 0.1 eV, or by 0.3 for an early metal's d and 0.7 for a metal's p."}, "notes": ["Our DFT code projects the states on free atoms' orbitals, made orthogonal by Löwdin's method, and our own script averages over energy, so counts and shares are approximate.", "A shell's centre is the mean energy of the middle 80% of its filled states, over all its element's atoms, and its marks are the means around their 10% and 90% points. Its count includes its share of the bonds, so a formally empty shell has one too.", "Energies are from the Fermi level, and states are counted down to −12 eV, or −17 for Si 3p. A shell may have gaps between its marks, so its centre is a mean and needn't be a level. Weight in a distant band can pull a mark far out, and the centre too.", "Densities of states are of both spins, and are converged to about 5%, except beside narrow peaks and in dips. Those at the Fermi level are averaged over about 0.1 eV, so beside a steep edge they take in its tail.", "The rest of the states lies in shells that aren't named, such as most elements' outer s, or in no orbital, as between the atoms. Most metals' empty p shells aren't projected on, so their neighbours' counts and shares take in part of that weight.", "The empty d shell of Sr is projected on for the shares, and not for the counts.", "The d shell of Sr is wide enough to take in part of the neighbours' states, so its weight at the Fermi level can be too high.", "These states are calculated without spin–orbit coupling, which would split Pt 5d."], "values": {"filled_shells": {"Pt 5d": {"electrons_per_atom": 9.3, "centre_eV": -3.12, "lower_mark_eV": -4.8, "upper_mark_eV": -1.7}, "Si 3p": {"electrons_per_atom": 3.1, "centre_eV": -3.75, "lower_mark_eV": -6.1, "upper_mark_eV": -0.6}}, "states_at_the_fermi_level_per_eV_per_atom": 0.36, "mean_states_per_eV_per_atom_in_ranges_from_the_fermi_level": {"−1.5 to 0 eV": 0.45, "−0.3 to 0 eV": 0.37, "0 to 0.3 eV": 0.38, "0 to 1.5 eV": 0.49}, "shares_at_the_fermi_level_percent": {"Sr 4d": 36, "Pt 5d": 19, "Si 3p": 17, "the rest": 28}, "states_at_the_fermi_level_per_eV_per_atom_of_its_element": {"Sr 4d": 0.31, "Pt 5d": 0.16, "Si 3p": 0.44}}, "structure": {"cell": {"a": 11.326, "b": 4.342, "c": 15.155, "beta": 109.59}, "sites": [["Sr", "4i", 0.0101, 0, 0.3836], ["Sr", "4i", 0.1033, 0, 0.9243], ["Sr", "4i", 0.242, 0, 0.2235], ["Pt", "4i", 0.2971, 0, 0.4553], ["Pt", "4i", 0.3933, 0, 0.9216], ["Pt", "4i", 0.4405, 0, 0.7535], ["Si", "4i", 0.2718, 0, 0.6083]], "relaxed_in": "r²SCAN", "starting_structure": "a calculated one from the Alexandria database"}, "ground_state": {"method": "r²SCAN", "program": "our DFT code", "energy_above_hull_meV_per_atom": 53, "magnetic_order": "none"}, "notes_on_the_results": {"notes": ["Within 1.5 eV of the Fermi level the density of states, per eV and atom and averaged over about 0.1 eV, is highest (0.69) at −1.45 eV. Within 1.5 eV of the Fermi level it is lowest (0.32) at −0.70 eV."]}, "run_times": {"this_property": ["Our DFT code, r²SCAN single point with density of states, 2 runs (14 atoms, 9×9×9 k-mesh, 16×16×16 k-mesh for the density of states): 4.0 to 5.1 min each on 16 vCPUs.", "Of these, the runs added for the analysis of the shells (methods run: r²SCAN) used 82 vCPU-minutes.", "Of these, the runs added for the analysis of the Fermi level (methods run: r²SCAN) used 64 vCPU-minutes.", "A calculation may also rest on runs that weren't added for it."]}}